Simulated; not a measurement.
{"formula": "AuTa2F12", "space_group": "P-1", "property": "dielectric response", "method": {"name": "r²SCAN+rVV10 finite displacements for the vibrations and the Born charges, by forces and Berry phases, and HSE06 perturbation theory for the electronic permittivity, at 0 K, in its magnetic order", "program": "dft", "known_error": "In our tests of this method on magnetic insulators in which HSE06 gave a value, most of them with a U, the electronic permittivity was typically 5% from the measured one (12 crystals, whose mean errors reached 10%), and the static one typically 7% (15, many measured at room temperature, whose mean errors reached 21%), but no tested crystal was made of layers or chains or had a moment on a 4d or 5d metal."}, "notes": ["Perturbation theory here doesn't take r²SCAN with spin, so the electronic permittivity is HSE06's, on the same structure.", "The indices and the reflectance, at normal incidence, hold well below the gap and above the vibrations, and the polarisability is by Clausius and Mossotti's relation. A single permittivity is a mean over directions, and the single index and the reflectance follow from the mean electronic permittivity. The principal indices are listed lowest first, and the birefringence is their spread.", "Tensors have x along a and y in the plane of a and b, and a Born tensor is that of the atom at its site's listed position, with a row for each direction of the field. An element's sites are numbered in the structure's order.", "The listed frequencies are harmonic, at Γ and transverse, with each degenerate set given once. Stability away from Γ wasn't calculated.", "The values leave out spin–orbit coupling.", "The remaining notes are on the crystal's structure and ground state.", "Without a U, the gap in r²SCAN+rVV10 of a compound with moments on an open d shell can be several times too narrow.", "With spin–orbit coupling a gap in r²SCAN+rVV10 is usually too narrow, so it needn't be nearer the real one than the gap without.", "r²SCAN+rVV10 can choose the wrong magnetic order, or give one to a crystal that really has none."], "caution": "The crystal's structure or ground state is in some doubt; see the notes after the results.", "values": {"static_permittivity": 5.58, "electronic_permittivity": 2.36, "ionic_permittivity": 3.22, "refractive_index": 1.54, "principal_refractive_indices": [1.489, 1.556, 1.564], "birefringence": 0.074, "reflectance_below_the_gap": 0.045, "electronic_polarisability_Å3_per_formula_unit": 15.8, "static_permittivity_tensor": [[5.0, 0.61, -0.66], [0.61, 5.95, 0.18], [-0.66, 0.18, 5.79]], "electronic_permittivity_tensor": [[2.33, 0.01, -0.11], [0.01, 2.43, 0.02], [-0.11, 0.02, 2.32]], "born_charges_e": [{"site": "Au", "mean": 2.38, "tensor": [[2.17, 0.14, -0.36], [0.01, 2.94, 0.09], [-0.76, -0.03, 2.02]]}, {"site": "Ta", "mean": 5.31, "tensor": [[5.17, -0.11, -0.61], [0.24, 5.3, -0.06], [0.11, 0.21, 5.46]]}, {"site": "F1", "mean": -1.0, "tensor": [[-1.3, 0.54, 0.07], [0.54, -1.06, -0.12], [-0.07, -0.03, -0.63]]}, {"site": "F2", "mean": -0.96, "tensor": [[-0.75, -0.4, -0.19], [-0.47, -1.21, -0.36], [-0.35, -0.53, -0.93]]}, {"site": "F3", "mean": -1.2, "tensor": [[-1.05, -0.62, 0.75], [-0.63, -1.18, 0.83], [0.55, 0.59, -1.38]]}, {"site": "F4", "mean": -1.0, "tensor": [[-0.77, -0.2, 0.53], [-0.21, -0.71, 0.36], [0.51, 0.39, -1.52]]}, {"site": "F5", "mean": -1.18, "tensor": [[-0.68, 0.01, 0.03], [-0.08, -1.66, -1.0], [-0.06, -0.83, -1.21]]}, {"site": "F6", "mean": -1.15, "tensor": [[-1.72, 0.71, -0.41], [0.6, -0.95, 0.3], [-0.32, 0.2, -0.8]]}], "infrared_active_frequencies_cm-1": [66, 80, 87, 109, 114, 142, 161, 162, 188, 193, 218, 235, 274, 316, 365, 451, 504, 599, 649, 677, 723], "permittivity_that_each_adds": [0.14, 0.14, 0.08, 0.1, 0.05, 0.27, 0.27, 0.15, 0.53, 0.37, 0.04, 0.1, 0.01, 0.04, 0.05, 0.29, 0.24, 0.21, 0.06, 0.07, 0.02], "other_optical_frequencies_cm-1": [54, 59, 73, 96, 104, 128, 151, 161, 178, 203, 235, 249, 280, 298, 338, 403, 536, 611, 663, 673, 730], "highest_polar_longitudinal_frequency_cm-1": 740}, "structure": {"cell": {"a": 4.973, "b": 5.268, "c": 8.708, "alpha": 78.97, "beta": 89.99, "gamma": 72.15}, "sites": [["Au", "1a", 0, 0, 0], ["Ta", "2i", 0.2435, 0.5437, 0.7199], ["F", "2i", 0.1289, 0.2311, 0.2755], ["F", "2i", 0.1563, 0.2929, 0.6229], ["F", "2i", 0.179, 0.3136, 0.9226], ["F", "2i", 0.3284, 0.754, 0.5438], ["F", "2i", 0.3141, 0.7672, 0.8703], ["F", "2i", 0.372, 0.6558, 0.2253]], "relaxed_in": "r²SCAN+rVV10", "starting_structure": "a guess, made by putting other elements into another crystal's structure, and relaxing or resizing it with learned potentials"}, "ground_state": {"method": "r²SCAN+rVV10", "program": "dft", "energy_above_hull_meV_per_atom": 19, "magnetic_order": "ferromagnetic", "kind_of_order_is_decided_in_this_method": false}, "notes_on_the_results": {"notes": ["Of the 3.22 that the ions add to the mean permittivity, 0.53 comes from the vibration at 188 cm⁻¹ (kinetic energy 80% F and 19% Ta), 0.37 from that at 193 cm⁻¹ (69% F and 28% Ta) and 0.29 from that at 451 cm⁻¹ (96% F). The lowest vibration that adds 0.1 or more is at 66 cm⁻¹ (53% F and 38% Au), and adds 0.14. The polar vibrations' mean frequency, weighted by what each adds and taken over inverse squares, is 153 cm⁻¹.", "The lowest optical vibration's kinetic energy is 60% Ta and 40% F, and the highest one's 95% F.", "The structure's symmetry forbids piezoelectricity.", "For comparison, the crystal was relaxed again and calculated wholly in PBEsol, with a U of 2.5 eV on Au, without dispersion forces. Its volume there is 19.3% larger. Its gap on the k-mesh is then 1.70 eV. That gives a mean electronic permittivity of 2.32 and a static one of 4.84, with the lowest vibration at 34 cm⁻¹. That relaxation, and any run in PBEsol with phonons or Berry phases, count in this record's times, but not in its values.", "The remaining notes are on the crystal's structure and ground state.", "The magnetic order is undecided, since the lowest states are too close to rank with confidence."]}, "run_times": {"this_property": ["r²SCAN+rVV10 finite-difference Γ-point phonons with their ground state (15 atoms, 80 k-points, spin-polarised): 8.0 min on 16 vCPUs (Intel Xeon).", "r²SCAN+rVV10 single point with Berry-phase polarisation, 46 runs (15 atoms, 144 k-points, spin-polarised): 12 to 72 s each on 16 vCPUs, summing to 25 min.", "HSE06 single point (15 atoms, 24 k-points, spin-polarised): 16 s on 16 vCPUs (AMD EPYC).", "HSE06 DFPT permittivity and Born charges with their ground state (15 atoms, 24 k-points, further k-points of its own for the field's response, spin-polarised): 7.0 min on 32 vCPUs (Intel Xeon).", "PBEsol+U single point, 4 runs (15 atoms, spin-polarised): from 13 s (24 k-points, light settings) to 23 s (48 k-points) on 4 vCPUs (Intel Xeon), summing to 67 s.", "PBEsol+U search for the lowest filling of the orbitals, 2 runs (15 atoms, spin-polarised, light settings): 9 s (12 k-points) and 12 s (18 k-points) on 4 vCPUs (Intel Xeon).", "PBEsol+U relaxation, 3 runs (15 atoms, spin-polarised): from 9 s (40 k-points, 2 steps) to 65 s (168 k-points, 2 steps) on 16 vCPUs (Intel Xeon), summing to 1.9 min.", "PBEsol+U single point with band energies, 2 runs (15 atoms, 168 k-points, spin-polarised): 25 s (bands at 146 k-points) and 32 s (bands at 36 k-points) on 16 vCPUs (Intel Xeon).", "PBEsol+U DFPT Γ-point phonons, permittivity and Born charges with their ground state (15 atoms, 75 k-points, further k-points of its own for the field's response, spin-polarised): 2.6 min on 16 vCPUs (Intel Xeon).", "Together these used 14 vCPU-hours."]}}